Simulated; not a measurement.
{"formula": "GeTe", "space_group": "R3m", "property": "point defect", "of": {"defect": "Te vacancy"}, "method": {"name": "r²SCAN+rVV10 supercell at one k-point, searched from several starting structures in PBEsol, corrected for its size, and set against HSE06's band edges, with the energies of the states that are stable or nearly so from a larger supercell of 100 atoms", "program": "VASP 6.6.1, with our DFT code for the band edges and the permittivity, and pydefect 0.10.1 for the correction", "known_error": "Seven anion vacancies' levels were 0.6 eV from measured ones on average; formation energies were 0.5 eV off for Schottky and Frenkel pairs, nearly all in halides, and a like calculation of neutral oxygen vacancies was 0.8 eV off; those tests had no larger supercell."}, "notes": ["Charges from +2 to 0 were calculated, in a supercell of 50 atoms whose images lie 10.8 Å apart. There, at one mean-value k-point, away from Γ, VASP relaxed seven defect structures with PBEsol, and then, with r²SCAN+rVV10, the best at each charge that the defect held. A relaxation stops, often at its first step in the second functional, once it is predicted to gain under 4 meV more in the first or 8 meV in the second, and that gain is counted. One that runs out of steps may have up to 50 meV left. The size correction (after Kumagai and Oba) uses a static permittivity of 39 to 104 by axis.", "The remaining notes are on the crystal's structure and ground state.", "A real form can lie above another if it is made at high pressure or temperature. DFT can also misrank two forms, as r²SCAN puts rutile above anatase, and hcp Co above bcc.", "Without spin–orbit coupling, a narrow gap in r²SCAN+rVV10 of a compound of Sb, Te, Hg or Tl can be too wide as well as too narrow."], "caution": "Some of these results are doubtful; see the notes after them.", "structure": {"cell": {"a": 4.172, "c": 10.81}, "sites": [["Ge", "3a", 0, 0, 0], ["Te", "3a", 0, 0, 0.4677]], "relaxed_in": "r²SCAN+rVV10", "starting_structure": "a calculated one from the Materials Project"}, "values": {"host_band_gap_eV": 0.73, "stable_charges": null, "transition_levels": [{"charges": "+2/0", "above_valence_band_eV": null, "below_conduction_band_eV": null}], "formation_energy_with_fermi_level_at_valence_band_top_eV": {"+2": 1.76, "+1": 2.27, "0": 2.46}, "formation_energy_with_fermi_level_in_mid_gap_eV": null, "growth_for_these_energies": {"favours_the_defect": "most", "chemical_potentials_from_elements_at_0_K_eV": {"Te": -0.09}, "in_equilibrium_with": ["elemental Ge"]}, "opposite_growth": {"chemical_potentials_from_elements_at_0_K_eV": {"Te": 0.0}, "in_equilibrium_with": ["elemental Te"], "adds_to_formation_energy_eV": 0.09}, "capture_of_a_carrier": {"charge_before": 1, "captures": "hole", "zero_phonon_line_eV": 0.51, "relaxation_energy_eV": 0.13, "mean_phonon_energy_meV": 13, "huang_rhys_factor": 9.4, "classical_barrier_to_nonradiative_capture_eV": 0.29, "emission_peak_if_radiative_eV": 0.38, "emission_width_at_300_K_eV": 0.19}}, "ground_state": {"method": "r²SCAN+rVV10", "program": "our DFT code", "energy_above_hull_meV_per_atom": 24, "magnetic_order": "none"}, "notes_on_the_results": {"notes": ["Aligned by the mean electrostatic potential, HSE06's valence-band top lies 0.09 eV below r²SCAN+rVV10's, and its conduction-band bottom 0.12 eV above r²SCAN+rVV10's, whose gap is 0.52 eV with the supercell's settings. These values leave out spin–orbit coupling, which narrows the ground state's gap by 0.08 eV. Unless it is said below, a deep level stays put while those edges move, so its depth changes by that edge's shift.", "With r²SCAN+rVV10, VASP also relaxed the states that are stable or nearly so in a larger supercell, of 100 atoms whose images lie 14.0 Å apart, and corrected them likewise. That changed their energies by −0.23 eV at +2, −0.25 eV at +1 and −0.21 eV at 0. The results include those changes, while the structures, the relaxation that follows a capture and any other state's energy are the first cell's. Counting from the valence-band top, the first cell alone gave (+2/0) at 0.34 eV. Not all of that is settled. A still larger cell might move the formation energy by up to as much again, either way.", "At a charge of +2, its 6 nearest Ge (at first 2.81 to 3.23 Å away) move by up to 0.4 Å outwards. At a charge of 0, its 6 nearest Ge (at first 2.81 to 3.23 Å away) move by up to 0.3 Å outwards and 0.5 Å inwards.", "At a charge of +1 the defect can capture a hole from the valence-band top, which frees 0.51 eV. The atoms then move, by 3.0 amu^½ Å in mass-weighted distance, and give 0.13 eV to phonons, so the emission peaks at 0.38 eV. Of that relaxation, 0.02 eV is the correction for the cell's size, mostly for the ions' polarisation beyond it. The motion and its forces are only those within the cell. By the forces that set off that motion, the phonons' mean energy is 13 meV, and so the Huang–Rhys factor is 9.4. That makes the band 0.10 eV wide at half its height in the cold, and 0.19 eV at 300 K. The two states' parabolas cross 0.29 eV up, which is the classical barrier to capture without light. Any error in HSE06's gap passes into these energies. This capture is at the level (+2/+1), 0.51 eV above the valence-band top and 0.22 eV below the conduction-band bottom. That isn't among the levels above, since the state at a charge of +1 misses being stable by 0.16 eV where it comes nearest. In that state, with one unpaired electron and 48% of the atoms' spin on four Ge, its 6 nearest Ge (at first 2.81 to 3.23 Å away) move by up to 0.2 Å outwards and 0.1 Å inwards. Stiff modes rule the phonons' mean energy, so the Huang–Rhys factor is a lower bound. In our tests in GaN, this method's emission peaks were 0.15 to 0.9 eV too low.", "No run was made at a negative charge, since the search stops where PBEsol shows no level of the defect's own for more electrons, so such a state isn't ruled out.", "A separate search, for the crystal's doping limits, found this defect lower in the first supercell, with a formation energy at the valence-band top of 1.53 eV at a charge of −2 and 1.82 eV at −3. So which charges are stable isn't settled, nor is any level or energy that this undercuts. With the Fermi level at the conduction-band bottom, Ge on Te's site and a distant vacancy of Ge together cost 3.9 eV less, so there this vacancy may turn into such a pair.", "These numbers aren't settled, and are only for information. The charges that came out stable are +2 and 0. Counted from the valence-band top, the runs put the level (+2/0) at 0.35 eV. In mid-gap the formation energy came out at 2.46 eV.", "The remaining notes are on the crystal's structure and ground state.", "The crystal lies 24 meV per atom above another structure of this formula, one from Alexandria in space group R-3m, whose strongest bonds, judged by their lengths, form layers."]}, "run_times": {"this_property": ["Our DFT code, r²SCAN single point, 2 runs (2 atoms): 4 s (9×9×9 k-mesh) and 7 s (196 k-points) on 4 vCPUs (Intel Xeon).", "Our DFT code, r²SCAN single point with band energies, 4 runs (2 atoms): from 4 s (432 k-points, bands at 45 k-points) to 12 s (432 k-points, bands at 249 k-points) on 4 vCPUs, summing to 24 s.", "Our DFT code, HSE06 single point with band energies (2 atoms, 7×7×7 k-mesh, bands at 8 k-points): 24 s on 16 vCPUs (AMD EPYC).", "Our DFT code, r²SCAN DFPT Γ-point phonons, permittivity and Born charges with their ground state (2 atoms, 9×9×9 k-mesh, 18×18×18 k-mesh for the density and further k-points of its own for the field's response): 2.0 min on 4 vCPUs (AMD EPYC).", "pydefect, finite-size charge corrections, 10 runs: 2 to 3 s each on 4 vCPUs (Intel Xeon), summing to 21 s.", "Its runs, timed or not, include those on the perfect crystal, and any on an element, but not those behind its hull of competing phases."]}}